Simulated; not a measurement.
{"formula": "Ag2CdGeS4", "space_group": "Pmn2_1", "property": "point defect", "of": {"defect": "Ag vacancy"}, "method": {"name": "DD-RSH-CAM supercell at one k-point, with the atoms held where r²SCAN left them after a search in PBEsol, and corrected for its size", "program": "VASP 6.6.1, with our DFT code for the band gap and the permittivities, and pydefect 0.10.1 for the correction", "known_error": "This sort of defect wasn't checked systematically, but donors' levels deeper than 0.1 eV were 0.4 eV from measured ones on average, and anion vacancies' 0.2 eV."}, "notes": ["Charges from +1 to −1 were calculated, in a supercell of 48 atoms whose images lie 9.7 Å apart. There, at one mean-value k-point, away from Γ, VASP relaxed eight defect structures with PBEsol, and then, with r²SCAN, the best at each charge that the defect held. A relaxation stops, often at its first step in the second functional, once it is predicted to gain under 4 meV more in the first or 8 meV in the second, and that gain is counted. One that runs out of steps may have up to 50 meV left. The size correction (after Kumagai and Oba) uses a static permittivity of 8.6 to 9.6 by axis.", "Only the nearest neighbours are listed, so longer bonds may be left out.", "The remaining notes are on the crystal's structure and ground state.", "r²SCAN puts Cu's and Ag's filled d levels too high, so such a compound's gap is typically 0.6 to 1.1 eV too narrow, and can close."], "caution": "Some of these results are doubtful; see the notes after them.", "values": {"host_band_gap_eV": 2.28, "stable_charges": [1, -1], "transition_levels": [{"charges": "+1/-1", "above_valence_band_eV": 0.5, "below_conduction_band_eV": 1.78}]}, "structure": {"cell": {"a": 7.79, "b": 7.096, "c": 6.656}, "sites": [["Ag", "4b", 0.242, 0.1725, 0], ["Cd", "2a", 0, 0.3583, 0.4812], ["Ge", "2a", 0, 0.6734, 0.9847], ["S", "2a", 0, 0.3809, 0.8657], ["S", "2a", 0, 0.68, 0.319], ["S", "4b", 0.2317, 0.8308, 0.8778]], "relaxed_in": "r²SCAN", "starting_structure": "a calculated one from the Materials Project"}, "ground_state": {"method": "r²SCAN", "program": "our DFT code", "energy_above_hull_meV_per_atom": 0, "magnetic_order": "none"}, "notes_on_the_results": {"notes": ["VASP then ran DD-RSH-CAM on three of the defect's structures and on the perfect cell, with the atoms held. Those are the states that were stable in r²SCAN or might become so, and the hybrid hasn't tested any other charge. The valence-band top is the perfect cell's highest level, moved by r²SCAN's step from its k-point to the true top, and the gap of 2.3 eV is DD-RSH-CAM's by our DFT code. DD-RSH-CAM's share of exact exchange falls from 100% at short range to 16% at long range, which is the inverse of the crystal's electronic permittivity, and is half way between at 0.4 Å.", "As the Fermi level rises through the gap, the defect's charge goes from +1 to −1. (+1/−1) lies 0.50 eV above the valence-band top and 1.78 eV below the conduction-band bottom. It takes more than one electron at once (negative U), and there the charge 0 lies 0.31 eV higher.", "Counting from the valence-band top, the study from r²SCAN's energies, in HSE06's gap of 1.8 eV, has (+1/0) at 0.09 eV; (0/−1) shallow, about 0.11 eV from the valence-band top by a hydrogen-like model. That puts (+1/0) 1.67 eV below HSE06's conduction-band bottom.", "At a charge of −1, its 4 nearest S (at first 2.52 to 2.57 Å away) move about 0.15 Å inwards. At a charge of +1, one S atom nearby moves 1.0 Å, and then has 1 S at 2.08 Å and 1 Ge at 2.41 Å, while one other S atom moves 0.9 Å.", "Another form of this crystal is 3 meV per atom lower, so this one may be unstable to a distortion that this supercell can't hold."]}, "run_times": {"this_property": ["Our DFT code, r²SCAN DFPT permittivity and Born charges with their ground state (16 atoms, 72 k-points, 294-point k-mesh for the density and further k-points of its own for the field's response): 2.9 min on 16 vCPUs (AMD EPYC).", "Our DFT code, RPA@r²SCAN dielectric matrix at one q-point with its ground state (16 atoms, 2 k-points, 1,535 empty bands, 150 eV screening cutoff): 45 s on 16 vCPUs (Intel Xeon).", "Our DFT code, DD-RSH-CAM single point (16 atoms, 54 k-points): 2.9 min on 16 vCPUs (AMD EPYC).", "Our DFT code, r²SCAN single point (16 atoms, 36 k-points): 12 s on 4 vCPUs (AMD EPYC).", "Our DFT code, HSE06 single point (16 atoms, 54 k-points): 1.9 min on 16 vCPUs (AMD EPYC).", "Our DFT code, r²SCAN single point with band energies (16 atoms, 54 k-points, bands at 4 k-points): 22 s on 4 vCPUs (AMD EPYC).", "Our DFT code, r²SCAN DFPT Γ-point phonons, permittivity and Born charges with their ground state (16 atoms, 72 k-points, 294-point k-mesh for the density and further k-points of its own for the field's response): 6.5 min on 16 vCPUs (Intel Xeon).", "pydefect, finite-size charge corrections, 14 runs: 2 s each on 4 vCPUs, summing to 28 s.", "Its runs, timed or not, include those on the perfect crystal, and the semilocal search for the defect's structures."]}}